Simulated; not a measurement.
{"formula": "Sc6AsSe5", "space_group": "C2/m", "property": "optical response and colour of a metal", "method": {"name": "r²SCAN", "program": "dft", "known_error": "In our tests on 21 metals, its reflectance near 633 nm missed the measured one by 4 percentage points in the median, but by 19 to 28 in copper, TiN and AuAl₂, and in an earlier test by 38 in VN."}, "notes": ["The spectrum is that of independent particles, without local fields or spin–orbit coupling. The free electrons' damping isn't calculated, but taken as 0.1 eV. The transitions between bands are smeared by 0.1 eV, and their lifetimes, which would smooth peaks and dips, are left out.", "A reflectance is a flat surface's at normal incidence, and the colour is that of its mirror reflection in daylight. They and ε are means over polarisations. The film is free-standing and has that mean ε, and the sunlight is AM1.5G. The sphere is far smaller than the wavelength, and a value for a range is a mean over photon energy. The dip is the lowest clear local minimum from 390 to 750 nm, and its place is only rough.", "The lowest plasmon is taken as the first energy at which ε₁ rises through zero with an ε₂ under 2, or under 5 if that zero is sharp. The strongest peak of energy loss can lie far higher. Over 8 eV ε₁ often grazes zero, so the plasmon can be many eV wide, and another zero could have counted. Its energy hasn't been tested against measurement."], "values": {"unscreened_plasma_energy_of_free_electrons_eV": 3.69, "least_unscreened_plasma_energy_over_polarisations_eV": 3.12, "polarisation_of_plasmon_and_onset": "in the direction in which the crystal conducts best", "lowest_plasmon_eV": 10.67, "interband_onset_eV": null, "reflectance_percent": {"450 nm": 16, "550 nm": 14, "633 nm": 39, "650 nm": 44}, "permittivity_at_633_nm": {"ε1": -1.5, "ε2": 2.7}, "dip_in_reflectance": {"wavelength_nm": 510, "reflectance_percent": 7}, "interband_ε2": {"0.5 eV": 91, "0.75 eV": 18, "1 eV": 7.3, "1.25 eV": 4.4, "1.5 eV": 3.4, "2 eV": 2.5, "3 eV": 3.2, "5 eV": 9.0}, "plasmonic_quality_−ε1/ε2_at_633_nm": 0.56, "colour_CIELAB": {"L*": 50, "a*": 33, "b*": 7, "C*": 34}, "sunlight_absorbed_by_an_opaque_piece_percent": 46, "daylight_through_a_10_nm_film_percent": 80, "width_of_hyperbolic_range_eV": 0.0, "absorption_of_a_small_sphere_in_water_um2_per_um3": {"400 to 700 nm": 23, "700 to 1350 nm": 18}, "mean_interband_ε2_from_800_to_2500_nm": 16}, "structure": {"cell": {"a": 6.689, "b": 11.612, "c": 6.71, "beta": 109.45}, "sites": [["Sc", "4i", 0.24, 0, 0.7603], ["Sc", "8j", 0.2401, 0.1601, 0.2406], ["As", "2a", 0, 0, 0], ["Se", "2d", 0, 0.5, 0.5], ["Se", "4g", 0, 0.3335, 0], ["Se", "4h", 0, 0.1696, 0.5]], "relaxed_in": "r²SCAN", "starting_structure": "a calculated one from the Alexandria database"}, "ground_state": {"method": "r²SCAN", "program": "dft", "energy_above_hull_meV_per_atom": 13, "magnetic_order": "none"}, "notes_on_the_results": {"notes": ["The free electrons' plasma energy is 3.69 eV (4.1 at 41° from a, 3.8 along b and 3.1 at 22° from c). The plasmon is given for light polarised in the direction in which the crystal conducts best. That polarisation's ε₁ first rises through zero at 2.15 eV, but with an ε₂ of 2.3 that is too damped to count as a plasmon. With such a loss a zero counts only if its width is under a fifth of its energy, and this one's width is 0.65 eV. The lowest zero that is sharp, or has little loss, is the plasmon at 10.67 eV.", "Up to 8 eV, the mean ε₂ of the transitions between bands has a local peak of 9.0 at 5.0 eV. For light polarised in the direction in which the crystal conducts best, the ε₂ of the transitions between bands is already over 1 at 0.3 eV, the lowest energy that is looked at, so no onset is given. A clear window, in which it stays under 1 just above the plasmon, is looked for only where the plasmon lies under 5 eV.", "At 633 nm, depending on the polarisation, the reflectance runs from 37 to 41%, a contrast of 4 points.", "Between 0.5 and 5 eV, a small sphere of it in water absorbs with its most prominent peak at 1.80 eV, where its cross-section for each volume is 60 μm² per μm³ and ε is −3.2 + 3.0i for the polarisation that absorbs most. The sphere's plasmon needs ε₁ near −3.5 and a small ε₂.", "From 7.58 eV to 7.72 eV, ε₁ is negative for one polarisation and positive for another. But to count as hyperbolic it has to be larger in size than ε₂ in both, and no such range is 0.05 eV wide. Within that stretch it comes nearest at 7.66 eV, where ε is −0.19 + 6.9i at 25° from c and 0.22 + 7.1i at 44° from a."]}, "run_times": {"this_property": ["r²SCAN single point with independent-particle optics (12 atoms, 294 k-points, 101 empty bands): 63 min on 16 vCPUs (AMD EPYC)."]}}